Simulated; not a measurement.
{"formula": "BP", "crystal": "BP", "space_group": "F-43m", "property": "how much a point defect lowers the lattice thermal conductivity", "of": {"defect": "Mo on B's site", "site": "4a (0, 0, 0)", "charge": 0, "unpaired_electrons": 1, "guest's_distance_from_that_site_in_r²SCAN_Å": 0.01, "masses_amu": {"Mo": 96.0, "B": 10.8}, "1e20_per_cm3_as_percent_of_the_atoms": 0.12}, "series": ["Defects on B's site in BP, at a charge of 0, as scatterers of heat", "Mo on B's site in BP, at each charge, as a scatterer of heat", "Mo on B's site in different crystals, at a charge of 0, as a scatterer of heat"], "method": {"programs": "VASP 6.6.1 for the forces, phono3py 4.13 for three-phonon scattering and the Boltzmann equation, FourPhonon 1.3 for four-phonon scattering, and our own scripts for the sum over the three lowest branches, isotope scattering (by Tamura's formula), relaxations, force constants and T-matrix", "steps": ["The defect's spin and starting structure were taken from a separate search of ours in VASP, among several structures. By that search's energies in r²SCAN, set against HSE06's band edges, this is its stable charge for Fermi levels from 0.84 to 1.45 eV above the valence-band top, in a gap of 1.96 eV.", "It was relaxed in r²SCAN in supercells of 64 and 216 sites, and from r²SCAN's structure in HSE06 and in PBEsol in 64, each at that method's own lattice constants, with its spin held. Since one k-point can distort a defect in the small supercell, r²SCAN relaxed it there with 4 symmetric ones, and the force that one alone then leaves was taken out of the other two methods' relaxations. Its distances and stretching constants are given for the large supercell in r²SCAN, and for the small one in the other two. ", "In each of those, force constants were calculated for the guest and its first neighbours, and for any far-moved or spin-bearing atoms and their neighbours, by moves of ±0.02 Å, with symmetry used for equivalent atoms. In r²SCAN's small supercell that was done for the nearest 17 atoms, out to about the second neighbours, and every method takes the outer ones' part from there. HSE06 and PBEsol take the change from the small supercell to the large one from r²SCAN. Further out, to about 9 Å, the change in the force constants comes from the defect's strain and the pure crystal's third-order constants.", "Each phonon's rate of scattering is the T-matrix's, which holds to all orders for one defect in an endless crystal (after Mingo and others, 2010). It's averaged over the defect's orientations, multiplied by the concentration, and added to the phonon's other rates. A rate that is given for a frequency is a weighted mean over the phonons within about 12% of it, each scaled to it as the fourth power (or within about 20% and as the square, for the pure crystal's). So near a sharp resonance it can be far from the rate at that very frequency. Mass and bonds interfere, so their separate parts don't add up to the whole. A resonance here is a frequency at which one scattering channel's phase shift rises through an odd multiple of π/2, where that channel scatters as strongly as it can. It may be sharp or very broad, and is counted only if the shift goes on by at least 0.1π before it falls back. The shifts are found with the crystal's spectrum smoothed over about 0.2% of its highest frequency, so a resonance that needs a sharper feature of that spectrum, such as a flat band's edge, isn't counted. In 200 tests on coarser grids of frequencies and wavevectors, 96% gave the same result within 3%. In the others the lowest resonance moved by up to 60%, or was found on only one grid.", "The pure crystal was relaxed in each method, at 0 K and with no thermal expansion. HSE06's was relaxed in r²SCAN with the hybrid's change in the forces and stress added, as found in a supercell of 64 atoms.", "Its harmonic force constants come from moving each atom by ±0.02 Å, in r²SCAN in a supercell of 216 atoms. HSE06's and PBEsol's are those, plus the method's own difference from r²SCAN in 64 atoms. Each supercell has one k-point, away from Γ, and a cutoff of 420 eV. The dipoles' long-range part has VASP's Born charges in PBEsol, and the electronic permittivity in r²SCAN from our DFT code.", "Its third- and fourth-order constants were fitted to the forces in small, randomly shaken supercells, in r²SCAN and in PBEsol. HSE06 has no fit of its own. It takes r²SCAN's, with the third order multiplied by 1.04, the ratio of the two methods' cubic forces in one shaken supercell.", "The conductivity is the lattice's alone, with three-phonon, four-phonon and natural isotope scattering, and is a mean over directions unless one is named. Relaxation times were summed over a mesh of 29,791 wavevectors, except in the three lowest branches, which our own script summed over 6,000 distinct ones that crowd towards Γ. There the three- and four-phonon rates are interpolated, with the three-phonon ones near Γ calculated on meshes two and four times as fine. For longer waves than were calculated, both are taken to fall as the square of the frequency. What the full solution of the Boltzmann equation adds to the relaxation times' result was taken from a mesh of 9,261 wavevectors, and the tunnelling between branches was added."], "known_error": "This method missed our pass mark against measurements at 300 K. For 11 impurities that give few free carriers, r²SCAN's added thermal resistivity is typically off by a factor of 1.6, either way, where the mark was 1.5. The worst three are off by 2.5 to 3, and the conductivity itself typically by 22%. Of 21 pairs of their samples that differ clearly, 15 are in the right order. A twelfth impurity gave no result. The change in the force constants is cut off beyond the nearest atoms, in every method alike. Against r²SCAN's own forces for a frozen sound wave, on ten dopants, that put the bonds' part of the scattering off by about 10% in the middle of the acoustic band, and by a typical factor of 1.5 (2.7 at worst) at the lowest frequencies tested, either way. Against published calculations of 12 defects, r²SCAN's added resistivity is within 40% for nine. For three shallow dopants it's about two to four times smaller than theirs, which we haven't explained."}, "results": {"r²SCAN": {"mean_conductivity_at_300_K_W_per_m_K": {"pure": 452, "1e17 per cm³": 445, "1e18 per cm³": 408, "1e19 per cm³": 290, "1e20 per cm³": 126, "1e21 per cm³": 39.5}, "defects_per_cm3_that_lower_it_by": {"a tenth": 1e+18, "half": 2.4e+19}, "with_1e20_defects_per_cm3": {"fall_at_300_K_percent": 72, "added_thermal_resistivity_at_300_K_m_K_per_kW": 5.7, "conductivity_at_300_K_with_part_of_the_scattering_W_per_m_K": {"the change of mass alone": 143, "the change of the bonds alone": 181}, "other_conductivities_W_per_m_K": {"at 200 K": {"pure": 903, "with_defects": 187}, "at 400 K": {"pure": 297, "with_defects": 99.5}, "at 600 K": {"pure": 177, "with_defects": 73.7}, "with boundaries that limit free paths to 20 nm, at 300 K": {"pure": 34.1, "with_defects": 25.3}, "with boundaries that limit free paths to 100 nm, at 300 K": {"pure": 105, "with_defects": 52.2}, "with boundaries that limit free paths to 1000 nm, at 300 K": {"pure": 272, "with_defects": 79.4}}, "below_which_half_of_the_heat_is_carried_by_relaxation_times_at_300_K": {"frequency_THz": {"pure": 5.7}, "free_path_nm": {"pure": 540}}, "mean_scattering_rates_of_phonons_at_300_K_per_ns": {"1.5 THz": {"by_the_defects": 0.51, "by_their_mass_alone": 0.3, "by_their_bonds_alone": 0.14, "in_the_pure_crystal": 2.3}, "2 THz": {"by_the_defects": 2.1, "by_their_mass_alone": 1.1, "by_their_bonds_alone": 0.46, "in_the_pure_crystal": 4.8}, "3 THz": {"by_the_defects": 55, "by_their_mass_alone": 9.5, "by_their_bonds_alone": 2.5, "in_the_pure_crystal": 7.2}, "4 THz": {"by_the_defects": 380, "by_their_mass_alone": 84, "by_their_bonds_alone": 8.9, "in_the_pure_crystal": 6.8}, "6 THz": {"by_the_defects": 91, "by_their_mass_alone": 180, "by_their_bonds_alone": 210, "in_the_pure_crystal": 15}, "8 THz": {"by_the_defects": 160, "by_their_mass_alone": 80, "by_their_bonds_alone": 170, "in_the_pure_crystal": 36}}}, "lowest_resonance": {"frequency_THz": 3.5}, "the_guest's_neighbours": [{"to": "4 P", "distance_Å": 2.24, "stretching_constant_eV_per_Å2": 17.6}], "B's_neighbours_in_the_pure_crystal": [{"to": "4 P", "distance_Å": 1.96, "stretching_constant_eV_per_Å2": 9.3}], "principal_stiffnesses_against_moving_that_atom_alone_eV_per_Å2": {"Mo": [25.1, 26.1, 26.3], "B in the pure crystal": [19.9, 19.9, 19.9]}}, "HSE06": {"mean_conductivity_at_300_K_W_per_m_K": {"pure": 513, "1e17 per cm³": 506, "1e18 per cm³": 465, "1e19 per cm³": 325, "1e20 per cm³": 136, "1e21 per cm³": 42.7}, "defects_per_cm3_that_lower_it_by": {"a tenth": 1.1e+18, "half": 2.2e+19}, "with_1e20_defects_per_cm3": {"fall_at_300_K_percent": 74, "added_thermal_resistivity_at_300_K_m_K_per_kW": 5.4, "conductivity_at_300_K_with_part_of_the_scattering_W_per_m_K": {"the change of mass alone": 155, "the change of the bonds alone": 193}, "other_conductivities_W_per_m_K": {"at 200 K": {"pure": 1010, "with_defects": 200}, "at 400 K": {"pure": 339, "with_defects": 108}, "at 600 K": {"pure": 202, "with_defects": 80.4}, "with boundaries that limit free paths to 20 nm, at 300 K": {"pure": 35.3, "with_defects": 26.1}, "with boundaries that limit free paths to 100 nm, at 300 K": {"pure": 112, "with_defects": 54.6}, "with boundaries that limit free paths to 1000 nm, at 300 K": {"pure": 305, "with_defects": 83.7}}, "below_which_half_of_the_heat_is_carried_by_relaxation_times_at_300_K": {"frequency_THz": {"pure": 5.9}, "free_path_nm": {"pure": 550}}, "mean_scattering_rates_of_phonons_at_300_K_per_ns": {"1.5 THz": {"by_the_defects": 0.51, "by_their_mass_alone": 0.29, "by_their_bonds_alone": 0.14, "in_the_pure_crystal": 2.2}, "2 THz": {"by_the_defects": 2.1, "by_their_mass_alone": 1.1, "by_their_bonds_alone": 0.47, "in_the_pure_crystal": 4.2}, "3 THz": {"by_the_defects": 56, "by_their_mass_alone": 9.2, "by_their_bonds_alone": 2.5, "in_the_pure_crystal": 6.2}, "4 THz": {"by_the_defects": 350, "by_their_mass_alone": 79, "by_their_bonds_alone": 9.3, "in_the_pure_crystal": 6.6}, "6 THz": {"by_the_defects": 95, "by_their_mass_alone": 180, "by_their_bonds_alone": 220, "in_the_pure_crystal": 12}, "8 THz": {"by_the_defects": 160, "by_their_mass_alone": 80, "by_their_bonds_alone": 170, "in_the_pure_crystal": 32}}}, "lowest_resonance": {"frequency_THz": 3.5}, "the_guest's_neighbours": [{"to": "4 P", "distance_Å": 2.23, "stretching_constant_eV_per_Å2": 18.3}], "B's_neighbours_in_the_pure_crystal": [{"to": "4 P", "distance_Å": 1.96, "stretching_constant_eV_per_Å2": 10.1}], "principal_stiffnesses_against_moving_that_atom_alone_eV_per_Å2": {"Mo": [24.9, 26.4, 26.5], "B in the pure crystal": [21.0, 21.0, 21.0]}}, "PBEsol": {"no_result": "Relaxed in PBEsol, in the small supercell, its highest filled level lies only 0.06 eV below the lowest empty one of that spin. Its vibrations would then mix those levels, which force constants don't describe."}}, "agreement": "At 300 K, 1e20 of these defects per cm³ lower the mean conductivity by 72% in r²SCAN and 74% in HSE06. So the methods agree closely on the added resistivity, whose largest value is 1.06 times the smallest. Beside that of the B that it replaces, the guest's mean stiffness is 30% higher in r²SCAN and 24% higher in HSE06. In r²SCAN and HSE06 the changes of mass and of the bonds scatter about equally. The lowest resonance is at 3.5 THz in r²SCAN and 3.5 THz in HSE06.", "structure": {"host": {"cell_in_Å": {"r²SCAN": {"a": 4.532}, "HSE06": {"a": 4.516}, "PBEsol": {"a": 4.521}}, "sites_in_r²SCAN": [["B", "4a", 0.0, 0.0, 0.0], ["P", "4c", 0.25, 0.25, 0.25]], "starting_structure": "a measured one from the Crystallography Open Database"}, "the_guest's_place_in_r²SCAN_as_fractions_of_the_cell": [0.002, 0.0, 0.0], "nearby_atoms_in_r²SCAN_in_Å_from_the_guest_with_x_along_a_and_y_in_the_plane_of_a_and_b": [["Mo", 0.0, 0.0, 0.0], ["P", 1.29, 1.3, 1.29], ["P", -1.3, -1.29, 1.29], ["P", -1.3, 1.29, -1.29], ["P", 1.29, -1.29, -1.3], ["B", 0.0, 2.31, -2.31], ["B", 2.32, 0.0, 2.32], ["B", 0.0, -2.31, 2.31], ["B", 2.32, -2.32, 0.0], ["B", -0.02, -2.31, -2.31], ["B", -0.02, 2.31, 2.31], ["B", 2.32, 2.32, 0.0], ["B", 2.32, 0.0, -2.32], ["B", -2.34, -2.32, 0.0], ["B", -2.33, 0.0, -2.32], ["B", -2.33, 2.32, 0.0], ["B", -2.34, 0.0, 2.32]]}, "notes": {"on all the methods": ["These values are for this defect alone, spread at random, with no clusters or precipitates. The higher concentrations may be far more than the crystal can dissolve.", "Scattering by the defect's spin, or by its hopping between equivalent distortions, is left out.", "Spin–orbit coupling is left out.", "In r²SCAN, the added resistivity at 1e20 per cm³ changes by 0.39% without the finest mesh of wavevectors, by relaxation times, and by 1.2% if the second neighbours' own force constants come from the strain alone.", "The pure crystal's own force constants and scattering rates were calculated once beforehand, in 77 core-hours, which the runs below leave out."], "on HSE06": ["Force constants that should be equal differ from their mean by up to 0.70 eV/Å², or 3.1% of a host atom's stiffness, so they are rough."]}, "run_times": ["r²SCAN relaxation in VASP, 2 runs (64 to 216 atoms): 1,360 to 1,510 s each on 32 vCPUs (AMD EPYC).", "r²SCAN relaxation in VASP (64 atoms): 65 s on 16 vCPUs (Intel Xeon).", "r²SCAN force constants in VASP, 3 runs (64 atoms): 1,065 to 6,993 s each on 16 vCPUs (AMD EPYC, Intel Xeon).", "the change in the force constants, and the supercell's stability, 5 runs: 2 to 3 s each on 4 vCPUs (AMD EPYC, Intel Xeon).", "r²SCAN force constants in VASP, 3 runs (216 atoms): 1,293 to 2,356 s each on 32 vCPUs (AMD EPYC, Intel Xeon).", "the T-matrix, and the Boltzmann equation in phono3py, 2 runs: 288 to 290 s each on 16 vCPUs (Intel Xeon).", "the scattering's phase shifts, for any resonances, 2 runs: 70 to 85 s each on 16 vCPUs (AMD EPYC).", "HSE06 relaxation in VASP (64 atoms): 276 s on 16 vCPUs (Intel Xeon).", "HSE06 single point, with the orbitals' phases, in VASP (64 atoms): 188 s on 16 vCPUs (Intel Xeon).", "HSE06 force constants in VASP, 2 runs (64 atoms): 5,109 to 8,910 s each on 16 vCPUs (AMD EPYC, Intel Xeon).", "PBEsol relaxation in VASP (64 atoms): 96 s on 16 vCPUs (Intel Xeon)."]}